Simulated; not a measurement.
{"formula": "Sc6GeSi2S3", "space_group": "C2/m", "property": "Bader charges", "method": {"name": "r²SCAN, with Bader's analysis of the density", "program": "our DFT code", "known_error": "In our tests on over 100 crystals, our DFT code's and VASP's mean charges of an element differed by 0.01 e in the median, and by about 0.3 e at most, in perchlorates, where our DFT code's match a calculation with all the electrons."}, "notes": ["A Bader charge is not an oxidation state: in a salt it's usually smaller, and in an alloy it also counts how the atoms share the space.", "Our own script averages the atoms' charges, and gives any maximum of the density on a bond between two like atoms of a non-metal or metalloid to those atoms.", "Electrons between the atoms, as in an electride, count as an atom's unless the density has a maximum there."], "values": {"mean_charges_e": {"Sc": 1.62, "Ge": -1.75, "Si": -1.79, "S": -1.47}, "mean_basin_volumes_Å3": {"Sc": 11.1, "Ge": 29.1, "Si": 28.9, "S": 26.0}}, "structure": {"cell": {"a": 16.641, "b": 3.761, "c": 7.651, "beta": 104.71}, "sites": [["Sc", "4i", 0.1671, 0, 0.5829], ["Sc", "4i", 0.1671, 0, 0.0847], ["Sc", "4i", 0.5005, 0, 0.251], ["Ge", "2a", 0, 0, 0], ["Si", "4i", 0.3333, 0, 0.6664], ["S", "2c", 0, 0, 0.5], ["S", "4i", 0.3334, 0, 0.1666]], "relaxed_in": "r²SCAN", "starting_structure": "a calculated one from the Alexandria database"}, "ground_state": {"method": "r²SCAN", "program": "our DFT code", "energy_above_hull_meV_per_atom": 74, "magnetic_order": "none"}, "run_times": {"this_property": ["Our DFT code, r²SCAN single point with Bader charges (12 atoms, 450 k-points): 15 s on 16 vCPUs (AMD EPYC)."]}}